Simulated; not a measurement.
{"formula": "V3Mn8Al", "space_group": "P3m1", "property": "electric field gradients and quadrupole couplings", "method": {"name": "r²SCAN", "program": "dft", "known_error": "In our tests on 74 crystals, none a known magnet or with a U, 83 quadrupole couplings lay typically 10% from the measured ones, but small ones can be far off, and in four salts with nearly degenerate d orbitals Fe's Mössbauer splittings were mostly 1.6 to 3 times too large."}, "notes": ["The gradients are for atoms at rest. Vzz is the tensor's principal value of largest size. A coupling is the size of eQVzz/h, for the isotope's tabulated quadrupole moment Q (Stone, IAEA, INDC(NDS)-0833, 2021). A site's number counts its element's sites in the structure's order.", "The gradients are those of the magnetic state, whose order, uneven filling of the orbitals or slight distortion can give a site a gradient or an asymmetry that the structure's symmetry forbids. Where it makes a site's atoms differ, the largest is given. An NQR line leaves out the hyperfine field of that order, which would split it.", "The remaining notes are on the crystal's structure and ground state.", "r²SCAN can give a metal moments that are too large, or that the real one lacks, and can choose the wrong order."], "values": {"sites": {"V1": {"Vzz_1e21_V_per_m2": -2.47, "asymmetry": 0.0, "isotope": "51V", "quadrupole_coupling_size_MHz": 3.11, "highest_NQR_line_MHz": 0.667}, "V2": {"Vzz_1e21_V_per_m2": -3.28, "asymmetry": 0.0, "isotope": "51V", "quadrupole_coupling_size_MHz": 4.12, "highest_NQR_line_MHz": 0.883}, "V3": {"Vzz_1e21_V_per_m2": -1.88, "asymmetry": 0.0, "isotope": "51V", "quadrupole_coupling_size_MHz": 2.37, "highest_NQR_line_MHz": 0.507}, "Mn1": {"Vzz_1e21_V_per_m2": -3.01, "asymmetry": 0.0, "isotope": "55Mn", "quadrupole_coupling_size_MHz": 24.0, "highest_NQR_line_MHz": 7.21}, "Mn2": {"Vzz_1e21_V_per_m2": -4.18, "asymmetry": 0.0, "isotope": "55Mn", "quadrupole_coupling_size_MHz": 33.3, "highest_NQR_line_MHz": 10.0}, "Mn3": {"Vzz_1e21_V_per_m2": -4.59, "asymmetry": 0.72, "isotope": "55Mn", "quadrupole_coupling_size_MHz": 36.6, "highest_NQR_line_MHz": 10.1}, "Mn4": {"Vzz_1e21_V_per_m2": -5.04, "asymmetry": 0.14, "isotope": "55Mn", "quadrupole_coupling_size_MHz": 40.2, "highest_NQR_line_MHz": 12.0}, "Al": {"Vzz_1e21_V_per_m2": -1.07, "asymmetry": 0.0, "Vzz_axis": "along c (towards a neighbouring V)", "isotope": "27Al", "quadrupole_coupling_size_MHz": 3.78, "highest_NQR_line_MHz": 1.13}}}, "structure": {"cell": {"a": 4.902, "c": 7.6}, "sites": [["V", "1a", 0, 0, 0], ["V", "1a", 0, 0, 0.386], ["V", "1b", "1/3", "2/3", 0.5101], ["Mn", "1c", "2/3", "1/3", 0.4357], ["Mn", "1c", "2/3", "1/3", 0.9396], ["Mn", "3d", 0.4933, 0.5067, 0.1897], ["Mn", "3d", 0.8388, 0.1612, 0.688], ["Al", "1b", "1/3", "2/3", 0.8774]], "relaxed_in": "r²SCAN", "starting_structure": "a guess, made by putting other elements into another crystal's structure, and relaxing or resizing it with learned potentials"}, "ground_state": {"method": "r²SCAN", "program": "dft", "energy_above_hull_meV_per_atom": 242, "magnetic_order": "ferrimagnetic"}, "notes_on_the_results": {"notes": ["By Löwdin's projections, Al's p orbital along the axis of Vzz holds 0.98 electrons, and the two across it 0.93 each on average. These counts move charge from anions to cations, so they compare only between sites with like neighbours, and to about 0.03 electron. In our tests an imbalance of under 0.2 electron followed the gradient poorly.", "At V1, V2, V3, Mn1, Mn2, Mn3 and Mn4, a coarser mesh of k-points may change the gradient by up to a quarter, or by 0.04 × 10²¹ V/m² where it is small."]}, "run_times": {"this_property": ["r²SCAN single point with electric field gradients, 2 runs (12 atoms, spin-polarised): 44 s (700 k-points) and 86 s (1,521 k-points) on 16 vCPUs (AMD EPYC).", "r²SCAN single point (12 atoms, 700 k-points, spin-polarised): 92 s on 16 vCPUs (Intel Xeon).", "Together these used 59 vCPU-minutes."]}}